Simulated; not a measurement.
{"formula": "LaGa3", "space_group": "P6_3/mmc", "property": "Bader charges", "method": {"name": "r²SCAN, with Bader's analysis of the density", "program": "our DFT code", "known_error": "In our tests on over 100 crystals, our DFT code's and VASP's mean charges of an element differed by 0.01 e in the median, and by about 0.3 e at most, in perchlorates, where our DFT code's match a calculation with all the electrons."}, "notes": ["A Bader charge is not an oxidation state: in a salt it's usually smaller, and in an alloy it also counts how the atoms share the space.", "Our own script averages the atoms' charges, and gives any maximum of the density on a bond between two like atoms of a non-metal or metalloid to those atoms.", "Electrons between the atoms, as in an electride, count as an atom's unless the density has a maximum there."], "structure": {"cell": {"a": 6.652, "c": 4.515}, "sites": [["La", "2c", "1/3", "2/3", 0.25], ["Ga", "6h", 0.8629, 0.7258, 0.25]], "relaxed_in": "r²SCAN", "starting_structure": "a calculated one from the Open Quantum Materials Database"}, "values": {"mean_charges_e": {"La": 1.41, "Ga": -0.47}, "mean_basin_volumes_Å3": {"La": 23.3, "Ga": 21.1}}, "ground_state": {"method": "r²SCAN", "program": "our DFT code", "energy_above_hull_meV_per_atom": 27, "magnetic_order": "none"}, "notes_on_the_results": {"notes": ["The remaining notes are on the crystal's structure and ground state.", "The crystal lies 27 meV per atom above another structure of this formula, one built by analogy with a form of PrZn₃, in space group C2/m."]}, "run_times": {"this_property": ["Our DFT code, r²SCAN single point with Bader charges (8 atoms, 704 k-points): 21 s on 4 vCPUs (AMD EPYC)."]}}